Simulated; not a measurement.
{"formula": "GdTaO4", "space_group": "C2/c", "property": "Bader charges", "method": {"name": "r²SCAN, with Bader's analysis of the density", "program": "our DFT code", "known_error": "In our tests on over 100 crystals, our DFT code's and VASP's mean charges of an element differed by 0.01 e in the median, and by about 0.3 e at most, in perchlorates, where our DFT code's match a calculation with all the electrons."}, "notes": ["Sites are numbered by element in the order of the structure's list, and are given only where an element's atoms differ by 0.05 e or more.", "A Bader charge is not an oxidation state: in a salt it's usually smaller, and in an alloy it also counts how the atoms share the space.", "Our own script averages the atoms' charges, and gives any maximum of the density on a bond between two like atoms of a non-metal or metalloid to those atoms.", "The values leave out spin–orbit coupling.", "The remaining notes are on the crystal's structure and ground state.", "In a wide-gap oxide of Ti, V, Nb, Ta, Mo or W, the gap in r²SCAN is typically 0 to 15% below the measured edge of absorption, by our tests.", "r²SCAN can choose the wrong magnetic order, or give one to a crystal that really has none."], "structure": {"cell": {"a": 7.052, "b": 11.092, "c": 5.087, "beta": 130.34}, "sites": [["Gd", "4e", 0, 0.1317, 0.25], ["Ta", "4e", 0, 0.6006, 0.25], ["O", "8f", 0.1547, 0.2917, 0.6607], ["O", "8f", 0.2394, 0.4685, 0.2075]], "relaxed_in": "r²SCAN", "starting_structure": "a calculated one from the Materials Project"}, "values": {"mean_charges_e": {"Gd": 2.24, "Ta": 2.95, "O": -1.3}, "charges_of_unlike_sites_e": {"O1": -1.26, "O2": -1.33}, "mean_basin_volumes_Å3": {"Gd": 13.8, "Ta": 9.6, "O": 13.1}}, "ground_state": {"method": "r²SCAN", "program": "our DFT code", "energy_above_hull_meV_per_atom": 0, "magnetic_order": "antiferromagnetic"}, "run_times": {"this_property": ["Our DFT code, r²SCAN single point with Bader charges (12 atoms, 288 k-points, spin-polarised): 34 s on 16 vCPUs (AMD EPYC)."]}}